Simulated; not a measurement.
{"formula": "Bi2CuO4", "space_group": "I4cm", "property": "electric field gradients and quadrupole couplings", "method": {"name": "r²SCAN+U (U = 3 eV on Cu)", "program": "dft", "known_error": "In our tests on 74 crystals, none a known magnet or with a U, 83 quadrupole couplings lay typically 10% from the measured ones, but small ones can be far off, and in four salts with nearly degenerate d orbitals Fe's Mössbauer splittings were mostly 1.6 to 3 times too large."}, "notes": ["The gradients are for atoms at rest. Vzz is the tensor's principal value of largest size. A coupling is the size of eQVzz/h, for the isotope's tabulated quadrupole moment Q (Stone, IAEA, INDC(NDS)-0833, 2021, and for Bi arXiv:2503.19488). The gradients are calculated with harder PAW data than usual, which can change the gradients at elements other than Bi by about a tenth.", "Spin–orbit coupling is left out, which can move the gradients at and beside Bi. In our tests it moved some heavy elements' by next to nothing, and Bi's in Bi₂Se₃ by over half.", "The gradients are those of the magnetic state, whose order, uneven filling of the orbitals or slight distortion can give a site a gradient or an asymmetry that the structure's symmetry forbids. Where it makes a site's atoms differ, the largest is given. An NQR line leaves out the hyperfine field of that order, which would split it.", "The remaining notes are on the crystal's structure and ground state.", "A real form can lie above another if it is made at high pressure or temperature. DFT can also misrank two forms, as r²SCAN puts rutile above anatase, and hcp Co above bcc.", "In our tests on ten oxides and oxychlorides of divalent Cu, the gap in r²SCAN with a U missed measured ones by 0.4 eV on average, and was from 1.0 too narrow to 0.4 too wide.", "r²SCAN+U can choose the wrong magnetic order, or give one to a crystal that really has none.", "Where Cu is beyond divalent, the gap and the moments can be false: r²SCAN with a U gave both to LaCuO₃, whose films are paramagnetic metals (Wang et al., arXiv:2504.07369, 2025)."], "caution": "The crystal's structure or ground state is in some doubt; see the notes after the results.", "values": {"sites": {"Bi": {"Vzz_1e21_V_per_m2": -41.1, "asymmetry": 0.42, "Vzz_axis": "at 65° to its shortest bond (to O)", "isotope": "209Bi", "quadrupole_coupling_size_MHz": 420, "highest_NQR_line_MHz": 69.0}, "Cu": {"Vzz_1e21_V_per_m2": -4.12, "asymmetry": 0.0, "isotope": "63Cu", "quadrupole_coupling_size_MHz": 21.9, "highest_NQR_line_MHz": 11.0}, "O": {"Vzz_1e21_V_per_m2": -6.27, "asymmetry": 0.18, "isotope": "17O", "quadrupole_coupling_size_MHz": 3.88, "highest_NQR_line_MHz": 1.16}}}, "structure": {"cell": {"a": 8.874, "c": 5.526}, "sites": [["Bi", "8c", 0.1698, 0.6698, 0], ["Cu", "4a", 0, 0, 0.2051], ["O", "16d", 0.1122, 0.1865, 0.1893]], "relaxed_in": "r²SCAN+U (U = 3 eV on Cu)", "starting_structure": "a calculated one from the Alexandria database"}, "ground_state": {"method": "r²SCAN+U", "program": "dft", "energy_above_hull_meV_per_atom": 91, "magnetic_order": "antiferromagnetic"}, "notes_on_the_results": {"notes": ["By Löwdin's projections, Bi's p orbital along the axis of Vzz holds 0.77 electrons, and the two across it 0.54 each on average. These counts move charge from anions to cations, so they compare only between sites with like neighbours, and to about 0.03 electron. In our tests such counts followed large changes of a gradient, but not always those of about 10%.", "The remaining notes are on the crystal's structure and ground state.", "The crystal lies 91 meV per atom above another structure of this formula, a measured one (COD 1006031) in space group P4/ncc.", "The electrons with a U may settle in several states, and this is the lowest that a search found in this cell."]}, "run_times": {"this_property": ["r²SCAN+U single point with electric field gradients (14 atoms, 180 k-points, spin-polarised, 800 eV cutoff): 77 s on 16 vCPUs (AMD EPYC).", "r²SCAN+U single point (14 atoms, 180 k-points, spin-polarised): 29 s on 16 vCPUs (AMD EPYC).", "Together these used 28 vCPU-minutes."]}}